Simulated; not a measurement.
{"fragment": "AlH2Cp", "formula": "AlC5H7", "abbreviations": {"Cp": "cyclopentadienyl, C5H5"}, "face": "Ni₂Al₃(10-11)", "about": "Part of a network of reactions for the thermal atomic layer deposition of Ni2Al3 on itself. The slab was cut from the crystal at rev-vdW-DF2's lattice (a = 4.023, c = 4.895 Å), and is 8.5 Å thick, with its lowest 56% of atoms held and Al outermost. In rev-vdW-DF2 it had the lowest surface energy of 27 endings of 9 low-index faces that aren't polar, each in its smallest cell, at chemical potentials midway between those of the film's equilibria with its two neighbouring solids. In rev-vdW-DF2's tests of this slab with Cl, CO and an adatom, a finer k-mesh than the energies' moved an energy of adsorption by up to 0.01 eV (0.9%), a wider cell (where the site was the same) by 0.01 eV (0.9%), and more held layers by 0.04 eV (2.9%), where the percentages are of those energies' mean size.", "method": "Plane-wave PAW DFT. rev-vdW-DF2 made the structures and vibrations, from starts that learned potentials proposed, and r²SCAN+rVV10, optB88-vdW and RPBE are single points on those structures. optB88-vdW is close kin to rev-vdW-DF2, so their agreement shows little, and RPBE has no dispersion, so it binds large fragments too weakly. A star marks what is adsorbed. Each fragment is alone in its cell on a clean face, where a film that grows is crowded and rough. Energies are electronic, with no zero-point energy unless they say so. The slab is Al60Ni30, with its lowest 50 atoms held, in a cell of 1.21 nm² by 25 Å, with a dipole correction. Its k-mesh is 2×2 shifted for structures and 3×3 for energies, which are extrapolated from a Gaussian smearing of 0.2 eV. Each energy had a search for lower electronic states. rev-vdW-DF2's also tested for a magnet, and the other methods have spin only where it found one. Free molecules and solids were relaxed in rev-vdW-DF2 too, in cells and meshes of their own, and each method has one cutoff for them and the slab. Atoms count as bonded within 1.22 times the sum of their covalent radii plus 0.1 Å, and hollows of different stacking aren't told apart. Wavenumbers are with the slab held still, so by the reduced mass the stretch of a bond to one of its atoms is too low, by up to about half where that atom is much the lighter.", "search": "The learned potential PET-MAD relaxed 112 starts, which were made by docking it at random sites. It then tried 96 changes to the lowest. Another learned potential relaxed 144 more starts. DFT relaxed 4 of the proposed structures.", "known_errors": ["Against 9 binding energies of H, O and small molecules on Ru, Rh and Ir, derived from measurements, the mean absolute error was 0.33 eV (29% of the mean size) in rev-vdW-DF2, 0.49 (43%) in r²SCAN+rVV10, 0.33 (29%) in optB88-vdW and 0.29 (25%) in RPBE. In rev-vdW-DF2, all of them were too strong. RPBE's error is mostly that of NH₃ and two alkanes, which it binds too weakly or not at all. In rev-vdW-DF2, 7 differences between them of over 0.2 eV (0.61 on average) were 25% off, and 100% had the right sign. So rev-vdW-DF2 missed our pass mark (0.2 eV and 25%, with differences under 50% off and 85% right in sign). Trends between faces are barely tested. No measured case had a halogen, a precursor or a large ligand, or was on Mo or a compound.", "In all 26 whole reactions that were checked against tabulated enthalpies (of metal halides, carbonyls and RuO₄), all four methods put the way from the gaseous precursor to the film too far uphill, by a mean 1.6 to 1.9 eV a molecule (47% to 57% of the mean size). Their spread doesn't show this error, and how it's shared among the steps is unknown.", "A random 75 early fragments were searched again, about three times as hard and from another seed. In rev-vdW-DF2 that found a state over 0.1 eV lower (3% of a mean formation energy) in 6 of them, by at most 0.8 eV. The larger ones among them had had about 50 to 65 starts on PET-MAD, where later ones have 112."], "first_starts_that_became_something_else_on_PET-MAD": {"AlH(Cp)* + H*": 12, "AlH(CpH)*": 1}, "adsorption_energy_eV": {"reaction": "AlH2Cp(g) → AlH2(Cp)*", "rev-vdW-DF2": -2.37, "r²SCAN+rVV10": -2.65, "optB88-vdW": -2.36, "RPBE": -1.07, "range": "1.58 eV, 75% of their mean size (0.29 eV without RPBE)", "signs": "agree"}, "formation_energy_eV": {"reaction": "Al(solid) + 5 CH4(g) → AlH2(Cp)* + 6.5 H2(g)", "rev-vdW-DF2": 4.22, "r²SCAN+rVV10": 4.76, "optB88-vdW": 4.04, "RPBE": 6.09, "range": "2.05 eV, 43% of their mean size (0.72 eV without RPBE)", "signs": "agree"}, "desorption": {"about": "Whole, by detailed balance with an ideal gas, assuming that every collision sticks with no barrier, on 15 sites a nm². It may react sooner. The adsorbate's atoms vibrate harmonically on a rigid slab, with imaginary modes and those under 50 cm⁻¹ raised to that, which understates the entropy of what is loosely bound.", "°C": [200, 300, 400], "rev-vdW-DF2_zero_point_change_on_adsorbing_eV": -0.02, "free_energy_of_adsorption_at_10_Pa_eV": {"rev-vdW-DF2": [-0.87, -0.54, -0.22], "r²SCAN+rVV10": [-1.15, -0.83, -0.51], "optB88-vdW": [-0.86, -0.54, -0.22], "RPBE": [0.43, 0.75, 1.07]}, "log10_rate_constant_per_s": {"rev-vdW-DF2": [-5.3, -0.9, 2.2], "r²SCAN+rVV10": [-8.3, -3.4, 0.1], "optB88-vdW": [-5.3, -0.8, 2.2], "RPBE": [8.5, 10.5, 11.9], "range": [16.8, 13.9, 11.8], "range_without_RPBE": [3.0, 2.6, 2.1]}}, "in_rev-vdW-DF2": {"bonded": "Al to 4 Al and 1 Ni; C to 1 Al (×4); H to 1 Al (×2)", "bonds_to_the_slab_Å": {"Al1–Al(s)": [2.58, 2.7, 2.84, 2.89], "Al1–Ni(s)": [2.71], "C2–Al(s)": [2.06], "C4–Al(s)": [2.01], "C6–Al(s)": [2.05], "C8–Al(s)": [2.03], "H12–Al(s)": [1.79], "H13–Al(s)": [1.79]}, "own_bonds_Å": {"C2–C4": 1.55, "C4–C6": 1.56, "C6–C8": 1.56, "Al1–C10": 1.96, "C2–C10": 1.54, "C8–C10": 1.54, "Al1–H12": 1.74, "Al1–H13": 1.72}, "bader_charge_e": -2.92, "bader_charges_e": {"Al1": 1.97, "C2": -0.59, "C4": -0.64, "C6": -0.62, "C8": -0.63, "C10": -0.65}, "work_function_eV": {"clean": 3.87, "with_it": 3.98}, "d_band_centre_of_the_bonded_atoms_when_clean_eV": -2.25, "largest_move_of_a_slab_atom_Å": 0.36, "wavenumbers_cm-1": "162 173 196 203 258 263 373 411 468 494 522 611 645 674 720 813 853 876 894 908 930 981 990 997 1020 1102 1124 1127 1171 1184 1196 1215 1314 1353 2877 2896 2901 2938 2948", "poses_and_their_eV_above_it_on_the_structures_mesh": [["Al to 4 Al and 1 Ni; C to 1 Al (×4); H to 1 Al (×2)", 0.0], ["Al to 4 Al; C to 1 Al (×4); H to 1 Al (×2)", 0.09], ["Al to 4 Al; H to 1 Al (×2)", 0.12], ["Al to 4 Al; C to 1 Al (×2); H to 1 Al (×2)", 0.14]], "structure_Å": "Al1 0.00 0.00 1.69; C2 -0.61 -2.66 2.01; H3 -1.57 -2.74 2.55; C4 0.14 -4.02 1.91; H5 -0.07 -4.66 2.79; C6 1.65 -3.64 1.87; H7 2.19 -4.15 2.69; C8 1.70 -2.09 2.03; H9 2.59 -1.74 2.59; C10 0.37 -1.66 2.66; H11 0.36 -1.71 3.77; H12 -1.53 0.81 1.77; H13 0.97 1.42 1.76; Ni(s) 0.08 -0.27 -1.00; Al(s) -1.08 -2.14 0.07; Al(s) -1.89 0.58 0.04; Al(s) 1.86 -1.44 0.11; Al(s) 1.23 1.71 0.01; Al(s) -0.33 -4.90 0.16; Al(s) 2.54 -4.23 0.12"}, "notes_on_the_results": {"doubts": ["It has a ring that lies on the slab, and holds its Al by only one carbon, so it's well on the way to splitting."]}, "run_times": ["a search for a fragment's poses with the learned potential PET-MAD (103 atoms): 738 s on 16 vCPUs (AMD EPYC).", "relaxations with a learned potential, and not DFT (103 atoms): 21 s on one shared H100.", "rev-vdW-DF2 relaxation of a slab, 5 runs (90 to 103 atoms): 31 to 321 s each on 16 vCPUs (AMD EPYC, Intel Xeon).", "rev-vdW-DF2 single point on a slab, with a search for lower electronic states, 4 runs (90 to 103 atoms): 43 to 650 s each on 16 vCPUs (AMD EPYC, Intel Xeon).", "r²SCAN+rVV10 single point on a slab, with a search for lower electronic states, 2 runs (90 to 103 atoms): 135 to 154 s each on 16 vCPUs (AMD EPYC).", "optB88-vdW single point on a slab, with a search for lower electronic states, 2 runs (90 to 103 atoms): 32 to 121 s each on 16 vCPUs (AMD EPYC, Intel Xeon).", "RPBE single point on a slab, with a search for lower electronic states, 2 runs (90 to 103 atoms): 42 to 45 s each on 16 vCPUs (AMD EPYC, Intel Xeon).", "rev-vdW-DF2 force constants of an adsorbate by finite differences in the DFT code, 3 runs (103 atoms): 407 to 656 s each on 16 vCPUs (AMD EPYC, Intel Xeon)."]}